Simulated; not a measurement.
{"material": "amorphous Ba₀.₈Ga₀.₂O₀.₈N₀.₂ on 3C-SiC", "family": "amorphous insulators on silicon, germanium and other cubic channels", "design": {"channel": "3C-SiC", "host": "Ba", "guest": "Ga", "share": 0.2, "nitrogen": 0.2}, "what": "one periodic stack of amorphous Ba₀.₈Ga₀.₂O₀.₈N₀.₂ and 3C-SiC(001), with two interfaces", "formula": "Ba32Ga8C60N12O46Si70", "method": "A stack is periodic, with two abrupt interfaces on 3C-SiC(001), and has no native oxide, interlayer, hydrogen or fixed charge. Both of the channel's faces end in Si. The insulator has just enough extra anions to take the electrons of the faces' cut bonds. The insulator was melted and quenched between the faces by the learned potential PET-MAD, with every mass set to 25 u, under restraints that keep the channel whole, its back bonds free of anions, the anions apart and the film unpolarised. Then r²SCAN relaxed it for up to about eight steps at one k-point, with the channel's inner planes held, and lined up the two sides by the potentials at their atoms. The insulator's edges are medians over 5 cells of the glass alone, which PET-MAD quenched and r²SCAN relaxed. They are from PBE0 with 1/ε∞ of exact exchange, in one snapshot of PET-MAD's zero-point and 300 K vibrations. The channel's edges are HSE06's at r²SCAN's lattice, with the valence edge raised as spin–orbit coupling raises r²SCAN's. The code is our DFT code, but for the channel's lattice and spin–orbit shift and the glass's ε∞, which are VASP's.", "check_against_measurements": {"summary": "This method failed its check, against internal photoemission from one group on 12 channels and photoemission from seven groups on silicon. Between channels, a change in the insulator's conduction edge over the channel's valence edge was 0.68 eV off (root mean square), where 0.5 was allowed and predicting no change gives 0.70. A change of insulator was 0.69 eV off for electrons, against 0.64, and 0.87 for holes, against 0.92. Without silica, both were about twice as far off as predicting no change. Against internal photoemission, the conduction edges of insulators other than silica lay 0.5 eV too low on silicon, on average, and 0.5 eV too high on germanium. Barriers for holes were 0.7 eV too high on average, and Al₂O₃'s and HfO₂'s on silicon 0.9 to 2.3 eV too high. Nine of the alloy channels weren't compared, SiGe among them. The channel's gap, which the barrier for electrons subtracts, is unchecked, as are the density, the permittivity and the bonds.", "properties": {}}, "caveats": ["The potential feels no long-range field, and it sets where the ions near the interface end up, and so the interface's dipole. Melting eight pairs again in r²SCAN moved their mean barriers by up to 0.7 eV, and the standard errors leave that out.", "A stack has a gap if r²SCAN gives it over 0.3 eV at its one k-point. The others are averaged in, and the mean is unsound if they are the majority.", "By our own rule, a cell is partly crystallised if its cations' strongest Bragg peak is over half a perfect crystal's. Glassy ones have 0.15 to 0.4 of it, and some lie between.", "The hybrid's gaps of these glasses can miss those of real films by about 2 eV either way. Silica's is 9.9 eV against a measured 8.9 (Afanas'ev and Stesmans, 2000)."], "this_stack": {"electron_barrier_ev": 1.068, "hole_barrier_ev": -0.762, "r2scan_gap_at_one_k_point_ev": 1.148}, "mean_of_all_stacks": {"electron_barrier_ev": 0.769, "hole_barrier_ev": -0.463, "percent_with_a_gap": 60.0}, "partly_crystallised": false, "strongest_bragg_peak_of_the_cations": 0.26, "mean_atom_of_the_channel_faces": {"bonds_to_insulator_anions": 2.0, "bonds_to_insulator_cations": 0.0, "bonds_along_the_face": 0.0, "share_with_under_four_bonds": 0.0}, "largest_force_left_ev_angstrom": 0.309, "quench_ps": 13.8, "structure_from_learned_potential": {"lattice_angstrom": [[8.708, 4.354, 0.0], [-4.354, 8.708, 0.0], [0.0, 0.0, 42.161]], "sites_fractional": [["Si", 0.9632, 0.9865, 0.3154], ["Si", 0.3191, 0.1072, 0.3116], ["Si", 0.234, 0.4092, 0.3153], ["Si", 0.5212, 0.5069, 0.3062], ["Si", 0.3926, 0.7982, 0.3077], ["Si", 0.676, 0.892, 0.3035], ["Si", 0.6005, 0.1988, 0.3032], ["Si", 0.8729, 0.3028, 0.3132], ["Si", 0.8131, 0.605, 0.3096], ["Si", 0.0912, 0.6981, 0.3106], ["C", 0.2555, 0.2545, 0.2868], ["C", 0.3458, 0.9526, 0.2846], ["C", 0.4521, 0.6526, 0.283], ["C", 0.5546, 0.3541, 0.2812], ["C", 0.6436, 0.0467, 0.2801], ["C", 0.7465, 0.7452, 0.2823], ["C", 0.8507, 0.4498, 0.2843], ["C", 0.9463, 0.1495, 0.2888], ["C", 0.0441, 0.8536, 0.2864], ["C", 0.1561, 0.5472, 0.2868], ["Si", 0.0996, 0.2009, 0.2609], ["Si", 0.194, 0.9026, 0.259], ["Si", 0.2989, 0.5989, 0.2582], ["Si", 0.399, 0.3019, 0.2577], ["Si", 0.493, 0.9986, 0.2564], ["Si", 0.5997, 0.6989, 0.2565], ["Si", 0.7057, 0.4022, 0.2569], ["Si", 0.8024, 0.0998, 0.2579], ["Si", 0.8996, 0.8001, 0.258], ["Si", 0.0038, 0.497, 0.2594], ["C", 0.15, 0.05, 0.2324], ["C", 0.45, 0.15, 0.2324], ["C", 0.35, 0.45, 0.2324], ["C", 0.65, 0.55, 0.2324], ["C", 0.55, 0.85, 0.2324], ["C", 0.85, 0.95, 0.2324], ["C", 0.75, 0.25, 0.2324], ["C", 0.05, 0.35, 0.2324], ["C", 0.95, 0.65, 0.2324], ["C", 0.25, 0.75, 0.2324], ["Si", 0.0, 0.0, 0.2065], ["Si", 0.3, 0.1, 0.2065], ["Si", 0.2, 0.4, 0.2065], ["Si", 0.5, 0.5, 0.2065], ["Si", 0.4, 0.8, 0.2065], ["Si", 0.7, 0.9, 0.2065], ["Si", 0.6, 0.2, 0.2065], ["Si", 0.9, 0.3, 0.2065], ["Si", 0.8, 0.6, 0.2065], ["Si", 0.1, 0.7, 0.2065], ["C", 0.25, 0.25, 0.1807], ["C", 0.35, 0.95, 0.1807], ["C", 0.45, 0.65, 0.1807], ["C", 0.55, 0.35, 0.1807], ["C", 0.65, 0.05, 0.1807], ["C", 0.75, 0.75, 0.1807], ["C", 0.85, 0.45, 0.1807], ["C", 0.95, 0.15, 0.1807], ["C", 0.05, 0.85, 0.1807], ["C", 0.15, 0.55, 0.1807], ["Si", 0.1, 0.2, 0.1549], ["Si", 0.2, 0.9, 0.1549], ["Si", 0.3, 0.6, 0.1549], ["Si", 0.4, 0.3, 0.1549], ["Si", 0.5, 1.0, 0.1549], ["Si", 0.6, 0.7, 0.1549], ["Si", 0.7, 0.4, 0.1549], ["Si", 0.8, 0.1, 0.1549], ["Si", 0.9, 0.8, 0.1549], ["Si", 1.0, 0.5, 0.1549], ["C", 0.15, 0.05, 0.1291], ["C", 0.45, 0.15, 0.1291], ["C", 0.35, 0.45, 0.1291], ["C", 0.65, 0.55, 0.1291], ["C", 0.55, 0.85, 0.1291], ["C", 0.85, 0.95, 0.1291], ["C", 0.75, 0.25, 0.1291], ["C", 0.05, 0.35, 0.1291], ["C", 0.95, 0.65, 0.1291], ["C", 0.25, 0.75, 0.1291], ["Si", 0.0, 0.0, 0.1033], ["Si", 0.3, 0.1, 0.1033], ["Si", 0.2, 0.4, 0.1033], ["Si", 0.5, 0.5, 0.1033], ["Si", 0.4, 0.8, 0.1033], ["Si", 0.7, 0.9, 0.1033], ["Si", 0.6, 0.2, 0.1033], ["Si", 0.9, 0.3, 0.1033], ["Si", 0.8, 0.6, 0.1033], ["Si", 0.1, 0.7, 0.1033], ["C", 0.25, 0.25, 0.0775], ["C", 0.35, 0.95, 0.0775], ["C", 0.45, 0.65, 0.0775], ["C", 0.55, 0.35, 0.0775], ["C", 0.65, 0.05, 0.0775], ["C", 0.75, 0.75, 0.0775], ["C", 0.85, 0.45, 0.0775], ["C", 0.95, 0.15, 0.0775], ["C", 0.05, 0.85, 0.0775], ["C", 0.15, 0.55, 0.0775], ["Si", 0.1006, 0.2008, 0.0519], ["Si", 0.2008, 0.8992, 0.0516], ["Si", 0.3006, 0.5993, 0.0512], ["Si", 0.4004, 0.3003, 0.0513], ["Si", 0.4999, 0.9995, 0.0514], ["Si", 0.599, 0.6997, 0.0515], ["Si", 0.6985, 0.4007, 0.0516], ["Si", 0.7995, 0.1003, 0.0519], ["Si", 0.9004, 0.7997, 0.0519], ["Si", 0.0008, 0.5003, 0.0519], ["C", 0.1508, 0.0509, 0.0258], ["C", 0.4515, 0.1489, 0.0255], ["C", 0.3499, 0.4492, 0.0256], ["C", 0.6475, 0.5511, 0.0255], ["C", 0.5495, 0.8488, 0.0249], ["C", 0.8498, 0.9495, 0.0256], ["C", 0.75, 0.2491, 0.026], ["C", 0.0507, 0.3507, 0.0258], ["C", 0.9514, 0.6508, 0.0257], ["C", 0.2503, 0.7511, 0.0253], ["Si", 0.0004, 0.0006, 0.0015], ["Si", 0.3012, 0.1017, 0.0004], ["Si", 0.1994, 0.4012, 0.9997], ["Si", 0.4979, 0.4959, 0.9983], ["Si", 0.4007, 0.7957, 0.999], ["Si", 0.7, 0.8998, 0.0003], ["Si", 0.5996, 0.2043, 0.9994], ["Si", 0.8991, 0.3024, 0.002], ["Si", 0.7999, 0.6005, 0.0019], ["Si", 0.1014, 0.6973, 0.9998], ["Ba", 0.2884, 0.1247, 0.5358], ["Ba", 0.7495, 0.4841, 0.3883], ["O", 0.0394, 0.6696, 0.5848], ["O", 0.5645, 0.4093, 0.4768], ["O", 0.2511, 0.7504, 0.329], ["Ba", 0.9059, 0.1933, 0.5745], ["N", 0.8106, 0.0173, 0.5029], ["O", 0.9468, 0.1508, 0.9821], ["O", 0.9557, 0.4259, 0.4222], ["Ga", 0.2855, 0.5879, 0.9438], ["Ba", 0.8638, 0.7968, 0.5511], ["Ba", 0.9366, 0.7166, 0.8788], ["O", 0.1658, 0.2046, 0.9107], ["N", 0.1191, 0.9204, 0.5189], ["Ga", 0.97, 0.5129, 0.604], ["Ba", 0.8748, 0.8063, 0.4624], ["O", 0.3663, 0.9983, 0.5859], ["Ba", 0.424, 0.2668, 0.3823], ["O", 0.7966, 0.8553, 0.6559], ["O", 0.0063, 0.9937, 0.3524], ["O", 0.6607, 0.1689, 0.4031], ["O", 0.3938, 0.4603, 0.3285], ["O", 0.1832, 0.6832, 0.9133], ["Ba", 0.0322, 0.2153, 0.3869], ["N", 0.2475, 0.2466, 0.979], ["Ba", 0.1918, 0.9366, 0.9228], ["O", 0.0457, 0.6077, 0.7224], ["O", 0.6602, 0.5544, 0.3275], ["O", 0.7745, 0.9893, 0.5934], ["O", 0.3516, 0.4793, 0.5668], ["O", 0.5989, 0.5144, 0.6849], ["Ba", 0.8771, 0.4442, 0.4777], ["N", 0.2124, 0.8265, 0.4457], ["Ba", 0.527, 0.2804, 0.6822], ["N", 0.1522, 0.5509, 0.9784], ["Ba", 0.8074, 0.6605, 0.6957], ["O", 0.801, 0.9417, 0.3256], ["O", 0.1196, 0.3865, 0.6059], ["O", 0.4738, 0.1529, 0.3254], ["Ga", 0.9957, 0.0683, 0.5053], ["Ga", 0.2874, 0.293, 0.9364], ["Ba", 0.1032, 0.5471, 0.7772], ["O", 0.2356, 0.3015, 0.6852], ["O", 0.8718, 0.4461, 0.8984], ["Ba", 0.2966, 0.3279, 0.4646], ["O", 0.0427, 0.6332, 0.4901], ["Ba", 0.6365, 0.5227, 0.6208], ["O", 0.1813, 0.3802, 0.3505], ["Ba", 0.6409, 0.4913, 0.9274], ["O", 0.2514, 0.0874, 0.3454], ["O", 0.7531, 0.748, 0.982], ["N", 0.365, 0.4447, 0.9192], ["O", 0.3394, 0.6819, 0.508], ["Ba", 0.6482, 0.1731, 0.4623], ["Ba", 0.4927, 0.647, 0.4523], ["Ba", 0.5707, 0.5198, 0.5339], ["O", 0.7254, 0.1698, 0.654], ["Ga", 0.8315, 0.0281, 0.6372], ["O", 0.0543, 0.603, 0.8298], ["N", 0.0186, 0.0754, 0.6338], ["Ba", 0.1358, 0.4494, 0.8788], ["Ba", 0.2887, 0.766, 0.5674], ["O", 0.7241, 0.2393, 0.3264], ["O", 0.29, 0.647, 0.6291], ["O", 0.9208, 0.3594, 0.3467], ["O", 0.8311, 0.447, 0.578], ["Ba", 0.0529, 0.7991, 0.6389], ["O", 0.8485, 0.4505, 0.9827], ["Ba", 0.2111, 0.905, 0.3835], ["Ba", 0.5737, 0.9026, 0.5209], ["N", 0.4428, 0.6497, 0.9756], ["O", 0.9095, 0.5414, 0.6448], ["Ba", 0.9759, 0.2942, 0.6704], ["N", 0.9492, 0.6566, 0.3324], ["Ga", 0.1839, 0.7745, 0.4902], ["O", 0.348, 0.9507, 0.9812], ["O", 0.5882, 0.7291, 0.5731], ["Ba", 0.5625, 0.892, 0.6169], ["Ba", 0.128, 0.485, 0.5372], ["O", 0.9644, 0.9507, 0.8989], ["O", 0.2596, 0.1219, 0.42], ["Ba", 0.903, 0.1811, 0.9166], ["Ba", 0.7049, 0.9366, 0.3825], ["O", 0.0518, 0.855, 0.9817], ["N", 0.5584, 0.3497, 0.9786], ["Ga", 0.2973, 0.9953, 0.4539], ["O", 0.709, 0.7225, 0.4164], ["N", 0.0606, 0.2505, 0.5121], ["N", 0.4156, 0.0733, 0.4822], ["Ba", 0.2605, 0.1589, 0.6287], ["Ba", 0.2773, 0.5416, 0.6864], ["O", 0.3438, 0.4713, 0.4173], ["O", 0.4241, 0.3733, 0.6302], ["O", 0.7034, 0.6989, 0.4992], ["O", 0.6536, 0.0491, 0.9817], ["Ga", 0.297, 0.4781, 0.6084], ["Ba", 0.1353, 0.5646, 0.3954], ["O", 0.5393, 0.8489, 0.327]]}, "structure_after_r2scan": {"lattice_angstrom": [[8.708, 4.354, 0.0], [-4.354, 8.708, 0.0], [0.0, 0.0, 42.161]], "sites_fractional": [["Si", 0.9659, 0.984, 0.3151], ["Si", 0.3205, 0.1055, 0.3124], ["Si", 0.2354, 0.4124, 0.317], ["Si", 0.5225, 0.5065, 0.3064], ["Si", 0.3945, 0.798, 0.3075], ["Si", 0.6769, 0.8939, 0.3041], ["Si", 0.6017, 0.2003, 0.3033], ["Si", 0.8757, 0.2979, 0.3123], ["Si", 0.8114, 0.6046, 0.3091], ["Si", 0.0908, 0.6967, 0.311], ["C", 0.2541, 0.2539, 0.288], ["C", 0.3467, 0.9528, 0.2845], ["C", 0.4531, 0.652, 0.2828], ["C", 0.5552, 0.3544, 0.281], ["C", 0.6442, 0.0476, 0.2802], ["C", 0.7459, 0.7467, 0.2823], ["C", 0.8509, 0.4482, 0.2842], ["C", 0.9466, 0.1465, 0.2882], ["C", 0.0448, 0.8519, 0.2861], ["C", 0.1563, 0.5471, 0.287], ["Si", 0.1001, 0.2006, 0.2613], ["Si", 0.1945, 0.9023, 0.2592], ["Si", 0.299, 0.5986, 0.2586], ["Si", 0.3983, 0.3019, 0.2584], ["Si", 0.4937, 0.9993, 0.2567], ["Si", 0.6001, 0.6993, 0.2567], ["Si", 0.7056, 0.402, 0.257], ["Si", 0.8024, 0.099, 0.2581], ["Si", 0.8996, 0.8003, 0.2583], ["Si", 0.0043, 0.4967, 0.2597], ["C", 0.15, 0.05, 0.2324], ["C", 0.45, 0.15, 0.2324], ["C", 0.35, 0.45, 0.2324], ["C", 0.65, 0.55, 0.2324], ["C", 0.55, 0.85, 0.2324], ["C", 0.85, 0.95, 0.2324], ["C", 0.75, 0.25, 0.2324], ["C", 0.05, 0.35, 0.2324], ["C", 0.95, 0.65, 0.2324], ["C", 0.25, 0.75, 0.2324], ["Si", 0.0, 0.0, 0.2065], ["Si", 0.3, 0.1, 0.2065], ["Si", 0.2, 0.4, 0.2065], ["Si", 0.5, 0.5, 0.2065], ["Si", 0.4, 0.8, 0.2065], ["Si", 0.7, 0.9, 0.2065], ["Si", 0.6, 0.2, 0.2065], ["Si", 0.9, 0.3, 0.2065], ["Si", 0.8, 0.6, 0.2065], ["Si", 0.1, 0.7, 0.2065], ["C", 0.25, 0.25, 0.1807], ["C", 0.35, 0.95, 0.1807], ["C", 0.45, 0.65, 0.1807], ["C", 0.55, 0.35, 0.1807], ["C", 0.65, 0.05, 0.1807], ["C", 0.75, 0.75, 0.1807], ["C", 0.85, 0.45, 0.1807], ["C", 0.95, 0.15, 0.1807], ["C", 0.05, 0.85, 0.1807], ["C", 0.15, 0.55, 0.1807], ["Si", 0.1, 0.2, 0.1549], ["Si", 0.2, 0.9, 0.1549], ["Si", 0.3, 0.6, 0.1549], ["Si", 0.4, 0.3, 0.1549], ["Si", 0.5, 1.0, 0.1549], ["Si", 0.6, 0.7, 0.1549], ["Si", 0.7, 0.4, 0.1549], ["Si", 0.8, 0.1, 0.1549], ["Si", 0.9, 0.8, 0.1549], ["Si", 1.0, 0.5, 0.1549], ["C", 0.15, 0.05, 0.1291], ["C", 0.45, 0.15, 0.1291], ["C", 0.35, 0.45, 0.1291], ["C", 0.65, 0.55, 0.1291], ["C", 0.55, 0.85, 0.1291], ["C", 0.85, 0.95, 0.1291], ["C", 0.75, 0.25, 0.1291], ["C", 0.05, 0.35, 0.1291], ["C", 0.95, 0.65, 0.1291], ["C", 0.25, 0.75, 0.1291], ["Si", 0.0, 0.0, 0.1033], ["Si", 0.3, 0.1, 0.1033], ["Si", 0.2, 0.4, 0.1033], ["Si", 0.5, 0.5, 0.1033], ["Si", 0.4, 0.8, 0.1033], ["Si", 0.7, 0.9, 0.1033], ["Si", 0.6, 0.2, 0.1033], ["Si", 0.9, 0.3, 0.1033], ["Si", 0.8, 0.6, 0.1033], ["Si", 0.1, 0.7, 0.1033], ["C", 0.25, 0.25, 0.0775], ["C", 0.35, 0.95, 0.0775], ["C", 0.45, 0.65, 0.0775], ["C", 0.55, 0.35, 0.0775], ["C", 0.65, 0.05, 0.0775], ["C", 0.75, 0.75, 0.0775], ["C", 0.85, 0.45, 0.0775], ["C", 0.95, 0.15, 0.0775], ["C", 0.05, 0.85, 0.0775], ["C", 0.15, 0.55, 0.0775], ["Si", 0.1004, 0.2006, 0.0518], ["Si", 0.2007, 0.8994, 0.0515], ["Si", 0.3004, 0.5994, 0.0511], ["Si", 0.4003, 0.3, 0.0512], ["Si", 0.4998, 0.9996, 0.0513], ["Si", 0.5992, 0.6996, 0.0514], ["Si", 0.6986, 0.4003, 0.0514], ["Si", 0.7995, 0.1002, 0.0518], ["Si", 0.9005, 0.7997, 0.0518], ["Si", 0.0007, 0.5002, 0.0518], ["C", 0.1503, 0.0508, 0.0258], ["C", 0.451, 0.1484, 0.0255], ["C", 0.3494, 0.4489, 0.0255], ["C", 0.6478, 0.551, 0.0255], ["C", 0.5495, 0.8488, 0.0251], ["C", 0.8497, 0.9493, 0.0257], ["C", 0.7498, 0.2486, 0.026], ["C", 0.0501, 0.3504, 0.0258], ["C", 0.9515, 0.6507, 0.0257], ["C", 0.25, 0.7512, 0.0253], ["Si", 0.9999, 0.0006, 0.0016], ["Si", 0.3008, 0.1014, 0.0004], ["Si", 0.1989, 0.4007, 0.9997], ["Si", 0.4979, 0.4955, 0.9986], ["Si", 0.401, 0.7956, 0.9991], ["Si", 0.6998, 0.8993, 0.0005], ["Si", 0.5994, 0.2031, 0.9994], ["Si", 0.8987, 0.3022, 0.0021], ["Si", 0.8002, 0.6008, 0.0019], ["Si", 0.1013, 0.6971, 0.9997], ["Ba", 0.3223, 0.068, 0.537], ["Ba", 0.7949, 0.4761, 0.387], ["O", 0.0758, 0.6138, 0.5943], ["O", 0.6103, 0.3588, 0.4823], ["O", 0.2528, 0.7504, 0.3283], ["Ba", 0.9252, 0.14, 0.5775], ["N", 0.8426, 0.9653, 0.5087], ["O", 0.9469, 0.1507, 0.9821], ["O", 0.9772, 0.3921, 0.4243], ["Ga", 0.2888, 0.5878, 0.9443], ["Ba", 0.8862, 0.739, 0.5638], ["Ba", 0.9486, 0.71, 0.8827], ["O", 0.1777, 0.2022, 0.9091], ["N", 0.154, 0.8551, 0.5177], ["Ga", 0.0096, 0.4522, 0.6116], ["Ba", 0.9254, 0.7541, 0.4714], ["O", 0.4068, 0.9402, 0.586], ["Ba", 0.4679, 0.2279, 0.3859], ["O", 0.8304, 0.77, 0.656], ["O", 0.0158, 0.9831, 0.3518], ["O", 0.6796, 0.1136, 0.4062], ["O", 0.3968, 0.4598, 0.3286], ["O", 0.1897, 0.6842, 0.9135], ["Ba", 0.0713, 0.2094, 0.384], ["N", 0.2468, 0.246, 0.9787], ["Ba", 0.1973, 0.9377, 0.9237], ["O", 0.1006, 0.5943, 0.7237], ["O", 0.6615, 0.5539, 0.3275], ["O", 0.7881, 0.9426, 0.5988], ["O", 0.3654, 0.4309, 0.5669], ["O", 0.6161, 0.457, 0.6906], ["Ba", 0.9083, 0.396, 0.4798], ["N", 0.2746, 0.7783, 0.4454], ["Ba", 0.5697, 0.2109, 0.6817], ["N", 0.1523, 0.5507, 0.9784], ["Ba", 0.8433, 0.5905, 0.6994], ["O", 0.8032, 0.9439, 0.3257], ["O", 0.1607, 0.3302, 0.6117], ["O", 0.4747, 0.1551, 0.3252], ["Ga", 0.0287, 0.0098, 0.511], ["Ga", 0.2907, 0.2936, 0.9365], ["Ba", 0.1616, 0.6446, 0.7782], ["O", 0.2884, 0.2239, 0.686], ["O", 0.8724, 0.4474, 0.8977], ["Ba", 0.3446, 0.2855, 0.4703], ["O", 0.1294, 0.5569, 0.4845], ["Ba", 0.6751, 0.483, 0.6261], ["O", 0.1874, 0.3958, 0.353], ["Ba", 0.6434, 0.4893, 0.9284], ["O", 0.2609, 0.0785, 0.347], ["O", 0.7525, 0.7481, 0.982], ["N", 0.3676, 0.4457, 0.9191], ["O", 0.4092, 0.6572, 0.51], ["Ba", 0.6882, 0.1209, 0.4653], ["Ba", 0.5492, 0.6015, 0.456], ["Ba", 0.6065, 0.4643, 0.5388], ["O", 0.7772, 0.0857, 0.6638], ["Ga", 0.8701, 0.9507, 0.6406], ["O", 0.0867, 0.6029, 0.8296], ["N", 0.0583, 0.9931, 0.6357], ["Ba", 0.1551, 0.4462, 0.8763], ["Ba", 0.315, 0.7111, 0.5692], ["O", 0.7247, 0.243, 0.3266], ["O", 0.3441, 0.5876, 0.6327], ["O", 0.9373, 0.3416, 0.3453], ["O", 0.8709, 0.3978, 0.5838], ["Ba", 0.1052, 0.731, 0.6495], ["O", 0.8485, 0.4505, 0.9827], ["Ba", 0.2241, 0.885, 0.3838], ["Ba", 0.6103, 0.8482, 0.5261], ["N", 0.4432, 0.6498, 0.9759], ["O", 0.9455, 0.46, 0.6526], ["Ba", 0.0216, 0.2102, 0.6743], ["N", 0.9458, 0.656, 0.332], ["Ga", 0.2456, 0.7213, 0.4901], ["O", 0.3482, 0.9503, 0.9813], ["O", 0.6259, 0.6696, 0.5802], ["Ba", 0.5822, 0.8368, 0.6226], ["Ba", 0.134, 0.4346, 0.541], ["O", 0.9685, 0.9498, 0.8993], ["O", 0.2961, 0.0835, 0.4228], ["Ba", 0.9144, 0.1858, 0.9164], ["Ba", 0.7605, 0.8968, 0.3852], ["O", 0.0514, 0.8553, 0.9817], ["N", 0.5568, 0.3486, 0.9788], ["Ga", 0.3476, 0.9528, 0.4543], ["O", 0.7648, 0.6916, 0.4226], ["N", 0.0863, 0.1916, 0.5207], ["N", 0.4576, 0.0241, 0.4852], ["Ba", 0.2934, 0.1031, 0.6273], ["Ba", 0.3321, 0.471, 0.6885], ["O", 0.3991, 0.4257, 0.4238], ["O", 0.4722, 0.314, 0.6288], ["O", 0.7741, 0.6277, 0.5089], ["O", 0.6531, 0.0475, 0.9818], ["Ga", 0.3386, 0.4227, 0.6099], ["Ba", 0.1846, 0.5449, 0.4137], ["O", 0.5399, 0.8476, 0.3269]]}, "definitions": "The barrier for holes is the channel's valence edge less the insulator's, and that for electrons is the insulator's conduction edge less the channel's. By our own rule, the glass's valence edge passes over one filled level for every 20 anions, which in oxides usually puts it 0.2 to 0.7 eV under the highest, and with nitrogen can put it further. Its conduction edge passes over up to as many empty levels that are spread over fewer than ten atoms.", "run_times": ["r²SCAN and HSE06 on the channel's crystal in our DFT code (8 atoms): 9 s on 16 vCPUs (AMD EPYC).", "melt, quench and vibrations of the glass with PET-MAD, 6 runs (100 atoms): 781 to 1,252 s each on 4 vCPUs (Intel Xeon).", "r²SCAN relaxation of the glass in our DFT code, 5 runs (100 atoms): 362 to 1,220 s each on 16 vCPUs (AMD EPYC, Intel Xeon).", "levels of the glass in our DFT code, once with HSE06 and twice with dielectric-dependent PBE0, 5 runs (100 atoms): 340 to 682 s each on 16 vCPUs (AMD EPYC, Intel Xeon).", "r²SCAN relaxation of the glass in our DFT code, with no result: 716 s on 16 vCPUs (Intel Xeon).", "melt and quench of the insulator on the channel with PET-MAD, 10 runs (228 atoms): 716 to 1,786 s each on 16 vCPUs (AMD EPYC, Intel Xeon).", "r²SCAN relaxation of the stack in our DFT code, 10 runs (228 atoms): 194 to 569 s each on 16 vCPUs (Intel Xeon)."]}